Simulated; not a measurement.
{"film": "hydrogenated amorphous silicon, with 10% H", "guest": "Ca", "charge": "+2", "method": "Plane-wave PAW DFT in our DFT code, at Γ, in fixed periodic cells with one added atom of the guest. Many starts were proposed by a learned potential, and r²SCAN found every structure here, with a cutoff of 330 eV, coarse grids and a held total spin. Energies are single points at those structures, with a free spin and the program's search for lower electronic states, in r²SCAN, r²SCAN+rVV10 and PBEsol at 570 eV, and in HSE06 and DD-PBE0 at 510 eV. (The cutoffs are smooth, and the program's warnings quote their upper ends, 10% higher.) Another method may prefer another site, spin or path than r²SCAN's. DD-PBE0 is PBE0 with 1/ε∞ of exact exchange, here 0.09. A full shell with a wide gap was tested for a magnetic state only in r²SCAN. There is no spin–orbit coupling, and no thermal or zero-point term. A cell's highest filled and lowest empty Kohn–Sham levels are given where they lie at the guest, shifted for its images, which can put them outside the gap.", "cells": "The film is modelled by 6 periodic cells, with no surface, which were chosen from 20 for a low energy, a wide gap and few dangling bonds. First learned NEP potentials quenched them from the melt at a median rate of about 20 K/ps and a chosen density, with springs against gas molecules, and the learned PET-MAD-S 1.6 annealed those. r²SCAN, in an earlier build of our DFT code, then aged each by keeping whichever of over 100 local disturbances lowered it, and r²SCAN+rVV10 relaxed it to zero stress. This record uses 3 of them.", "check_against_measurements": "This has only loose comparisons, with trap-limited diffusion in amorphous silicon without hydrogen. r²SCAN's barriers of Cu⁺, Ag⁺ and Li⁺ are 9%, 27% and 41% under those, and neutral Au's is 29% over. In the method's main check, which it missed, singly charged ions' barriers in SiO₂ and As₂Se₃ were about a quarter too low.", "known_errors": "Cells' barriers scatter by a median 21% of their mean. A missed chain leaves a barrier too high, and a missed site too low. Searched twice as hard from another seed, 11 barriers under 2.8 eV moved by a mean of 7% (37% at worst). Higher ones are usually too high: 11 moved by a mean of 12% (39% at worst), mostly downwards. The RPA, at r²SCAN's structures, differed from 113 full shells' barriers by a mean of 4%, and VASP's r²SCAN from 14 barriers by 1%. In cells four times as large, 9 barriers at charge +1 moved by a mean of 1.4%, and 3 other saddles weren't found again. Real films have rarer and deeper traps, and other defects, than a few small cells do.", "film_alone": {"atoms_in_a_cell": {"H": 12, "Si": 108}, "density_g_per_cm3": 2.16, "r²SCAN_permittivity_at_Γ_as_a_median_of_three_cells": {"static": 11.52, "optical": 11.04}, "gap_at_Γ_eV": {"r²SCAN": 1.27, "r²SCAN+rVV10": 1.26, "PBEsol": 1.04, "HSE06": 1.65, "DD-PBE0": 1.51}}, "definitions": "A cell's barrier is the highest top on the lowest chain of hops found that takes the guest from its lowest site to a site at least 10 Å away, and counts from the lowest site. The search, in r²SCAN, pulled the guest from the low sites in many directions, ran elastic bands between some of them, converged the saddles that mattered, and relaxed to both sides of each. The other methods were run only at the first site and r²SCAN's one or two highest tops, so they can miss their own highest. It's that atom's own barrier, with no field and no other defect. The charge is the whole cell's, and the barrier has no correction for its images. The film's strain energy is that of its atoms as they stand, with the guest taken away, over the untouched film. Its lasting change compares the last site with the first, each emptied and relaxed. Two of the film's atoms count as bonded up to 0.33 Å over their covalent radii's sum, unless both are Si, Ge, B or P and they share two or more N, O or C neighbours. A bond is listed as broken or made only if their distance also changes by over 0.5 Å, and a metal's contacts with metals, Si or Ge aren't listed.", "this_charge's_mean_energy_over_the_stablest_at_mid-gap_eV": {"r²SCAN": 0.3, "HSE06": 0.24}, "mean_barrier_eV": {"r²SCAN": 2.31, "r²SCAN+rVV10": 2.32, "PBEsol": 1.88, "HSE06": 2.25, "DD-PBE0": 2.11}, "methods_spread_percent_of_r²SCAN's": 19, "methods_agree_on_the_cells'_order": true, "rates": {"about": "log₁₀ of the rate a second of such a move, from each method's mean barrier, with an assumed prefactor of 10¹³ a second, no field, and the film and the charge unchanged. An error of 0.2 eV is 1.5 powers of ten at 400 °C.", "100 °C": {"r²SCAN": -18.2, "r²SCAN+rVV10": -18.3, "PBEsol": -12.4, "HSE06": -17.4, "DD-PBE0": -15.5, "r²SCAN's_slowest_and_fastest_cells": [-28.9, -6.8]}, "400 °C": {"r²SCAN": -4.3, "r²SCAN+rVV10": -4.4, "PBEsol": -1.1, "HSE06": -3.8, "DD-PBE0": -2.8, "r²SCAN's_slowest_and_fastest_cells": [-10.2, 2.0]}}, "by_cell": {"cell 1": {"search": "4 paths that a learned potential proposed, 261 pulls and 10 bands met 81 sites and 0 converged saddles, in 20,838 force calls, of which the last 9,509 gained little or nothing.", "barrier_eV": {"r²SCAN": 3.1, "r²SCAN+rVV10": 3.09, "PBEsol": 2.61, "HSE06": 3.1, "DD-PBE0": 2.91}, "r²SCAN": {"lowest_site": {"film's_bonds_changed": {"broken": {"Si–H": 1, "Si–Si": 1}, "made": {"Si–H": 1, "Si–Si": 1}}, "neighbours_Å": "H 2.23, H 2.25, H 2.32, H 2.36, Si 3.02, Si 3.11, Si 3.29", "cell's_moment_μB": 0, "film's_strain_energy_eV": 0.02, "atoms_within_3.6_Å_of_the_guest_xyz": "H 0.76 1.73 -1.18; H 0.25 -0.86 -2.06; H -2.00 0.18 -1.17; H -0.41 -2.27 0.50; Si 1.30 -0.23 2.72; Si 2.50 -1.46 1.14; Si 0.89 -3.07 0.51; Si 0.20 1.84 2.72; Si 1.74 2.75 -0.58; Si 1.28 -1.60 -2.91"}, "highest_top": {"distance_from_the_lowest_site_Å": 10.9, "film's_bonds_changed_since_then": "none", "neighbours_Å": "Si 2.62, Si 2.62, Si 2.63, Si 2.65, Si 2.80, Si 2.81, Si 2.86, Si 3.01", "cell's_moment_μB": 0, "film's_strain_energy_eV": 1.52, "atoms_within_3.6_Å_of_the_guest_xyz": "Si 1.55 0.08 -2.11; Si -1.81 -0.71 1.75; Si -2.00 1.59 0.64; Si 0.64 -2.20 -1.33; Si 0.21 2.71 0.68; Si 2.18 1.73 -0.37; Si -1.75 -2.24 -0.26; Si 0.41 -1.79 2.39; Si 1.93 -2.63 0.67"}, "hops": [{"top_eV": 0.41, "top_is": "the highest point of a pull or a band, as no saddle converged", "neighbours_at_the_top_Å": "H 2.37, Si 2.92, Si 3.09", "next_site_eV": 0.04, "neighbours_there_Å": "H 2.36, H 2.37, H 2.38, H 2.40, H 2.57, Si 3.21, Si 3.28", "guest_moves_Å": 3.3, "film's_largest_move_Å": 1.8, "lesser_sites_passed": 4}, {"top_eV": 0.85, "top_is": "the highest point of a pull or a band, as no saddle converged", "neighbours_at_the_top_Å": "H 2.20, Si 2.81, Si 2.98, Si 3.06, Si 3.06, Si 3.13, Si 3.16", "next_site_eV": 0.51, "neighbours_there_Å": "H 2.35, Si 2.85, Si 2.92, Si 3.04, Si 3.06, Si 3.11, Si 3.12, Si 3.19, Si 3.26, Si 3.26", "guest_moves_Å": 4.7, "film's_largest_move_Å": 0.4}, {"top_eV": 2.34, "top_is": "the highest point of a pull or a band, as no saddle converged", "neighbours_at_the_top_Å": "H 2.48, Si 2.59, Si 2.66, Si 2.71, Si 2.72, Si 2.73, Si 2.86, Si 3.00, Si 3.17", "next_site_eV": 0.96, "neighbours_there_Å": "Si 2.68, Si 2.82, Si 2.86, Si 2.90, Si 2.93, Si 2.93, Si 3.04, Si 3.15, Si 3.20, Si 3.27", "guest_moves_Å": 3.8, "film's_largest_move_Å": 0.4, "lesser_sites_passed": 1}, {"top_eV": 3.1, "top_is": "the highest point of a pull or a band, as no saddle converged", "neighbours_at_the_top_Å": "Si 2.62, Si 2.62, Si 2.63, Si 2.65, Si 2.80, Si 2.81, Si 2.86, Si 3.01", "next_site_eV": 0.95, "neighbours_there_Å": "Si 2.73, Si 2.81, Si 2.85, Si 2.89, Si 2.98, Si 3.00, Si 3.02, Si 3.03, Si 3.10, Si 3.23, Si 3.28", "guest_moves_Å": 5.4, "film's_largest_move_Å": 0.4}], "film's_bonds_changed_at_the_end": "none", "lasting_change_in_the_film_eV": -0.02}}, "cell 2": {"search": "76 pulls and 5 bands met 34 sites and 0 converged saddles, in 5,330 force calls, of which the last 4,026 gained little or nothing.", "barrier_eV": {"r²SCAN": 1.47, "r²SCAN+rVV10": 1.51, "PBEsol": 1.23, "HSE06": 1.35, "DD-PBE0": 1.33}, "r²SCAN": {"lowest_site": {"film's_bonds_changed": "none", "neighbours_Å": "H 2.33, H 2.36, Si 3.12, Si 3.14, Si 3.18, Si 3.22, Si 3.23, Si 3.26, Si 3.31", "cell's_moment_μB": 0, "film's_strain_energy_eV": 0.17, "atoms_within_3.6_Å_of_the_guest_xyz": "H 2.10 -0.54 -0.84; H 1.83 0.24 1.46; H 1.69 -2.21 0.34; Si 1.15 0.71 2.73; Si -2.62 -0.61 1.58; Si -0.12 -1.17 -2.91; Si -0.90 -2.77 -1.29; Si -0.73 -0.55 3.09; Si -0.58 2.69 -1.70; Si -1.39 0.80 -2.84; H 2.45 2.17 0.16; Si 2.12 -1.19 -2.22; Si -1.28 2.99 0.60; Si 0.73 -3.36 0.23"}, "highest_top": {"distance_from_the_lowest_site_Å": 11.9, "film's_bonds_changed_since_then": "none", "neighbours_Å": "H 2.04, H 2.26, H 2.31, Si 2.74, Si 2.94, Si 2.96, Si 3.31", "cell's_moment_μB": 0, "film's_strain_energy_eV": 1.21, "atoms_within_3.6_Å_of_the_guest_xyz": "H -2.01 0.35 0.11; H 0.29 -1.46 -1.70; H 0.09 0.63 -2.22; Si 2.62 -0.66 0.47; Si -2.62 -1.01 0.49; Si 1.70 -1.92 -1.36; Si 2.28 1.68 0.76; Si 0.47 2.92 -0.18; Si 0.45 2.09 -2.39; Si -1.28 -2.99 0.63; H -0.56 -3.29 -0.64; Si 1.81 -1.63 2.43"}, "hops": [{"top_eV": 1.37, "top_is": "the highest point of a pull or a band, as no saddle converged", "neighbours_at_the_top_Å": "H 1.99, H 2.31, H 2.32, H 2.44, Si 2.88, Si 2.98", "next_site_eV": 0.44, "neighbours_there_Å": "H 2.23, H 2.25, H 2.32, H 2.35, H 2.37, Si 2.90, Si 3.02, Si 3.24", "guest_moves_Å": 4.9, "film's_largest_move_Å": 0.6}, {"top_eV": 1.09, "top_is": "the highest point of a pull or a band, as no saddle converged", "neighbours_at_the_top_Å": "H 2.02, H 2.17, H 2.20, H 2.29, H 2.32, Si 2.95", "next_site_eV": 0.23, "neighbours_there_Å": "H 2.24, H 2.26, H 2.33, H 2.44, Si 3.05, Si 3.08, Si 3.13, Si 3.21, Si 3.22", "guest_moves_Å": 2.9, "film's_largest_move_Å": 1.0}, {"top_eV": 1.15, "top_is": "the highest point of a pull or a band, as no saddle converged", "neighbours_at_the_top_Å": "H 2.52, Si 2.71, Si 2.71, Si 3.08, Si 3.15, Si 3.20, Si 3.30, Si 3.37", "next_site_eV": 0.25, "neighbours_there_Å": "Si 3.05, Si 3.09, Si 3.10, Si 3.11, Si 3.17, Si 3.18, Si 3.35, Si 3.41, Si 3.46", "guest_moves_Å": 3.8, "film's_largest_move_Å": 0.7}, {"top_eV": 1.47, "top_is": "the highest point of a pull or a band, as no saddle converged", "neighbours_at_the_top_Å": "H 2.04, H 2.26, H 2.31, Si 2.74, Si 2.94, Si 2.96, Si 3.31", "next_site_eV": 0.88, "neighbours_there_Å": "H 2.09, H 2.22, H 2.24, H 2.35, Si 2.97, Si 2.98", "guest_moves_Å": 6.9, "film's_largest_move_Å": 1.6}], "film's_bonds_changed_at_the_end": "none", "lasting_change_in_the_film_eV": 0.0}}, "cell 3": {"search": "3 paths that a learned potential proposed, 256 pulls (21 of them drawing together atoms of the film that had lost a bond) and 16 bands met 88 sites and 1 converged saddles, in 17,388 force calls, of which the last 3,987 gained little or nothing.", "barrier_eV": {"r²SCAN": 2.36, "r²SCAN+rVV10": 2.37, "PBEsol": 1.79, "HSE06": 2.3, "DD-PBE0": 2.1}, "r²SCAN": {"lowest_site": {"film's_bonds_changed": {"broken": {"Si–Si": 4}, "made": {"Si–Si": 4}}, "neighbours_Å": "H 2.46, H 2.47, H 2.50, H 2.60, H 2.64, H 2.67, Si 3.20, Si 3.29", "cell's_moment_μB": 0, "film's_strain_energy_eV": -0.91, "atoms_within_3.6_Å_of_the_guest_xyz": "H -0.98 -1.89 -1.23; H -0.72 0.83 2.21; H 0.59 -2.19 1.06; H -1.64 -0.92 1.79; H 0.83 -1.19 -2.20; H -2.48 0.82 0.54; H 0.53 2.67 -0.23; Si -0.72 2.94 -1.03; Si 2.97 0.94 -0.71; Si -2.49 -1.70 -1.13; Si -0.90 1.40 -2.84; Si 0.63 -0.28 -3.38; Si -2.74 -1.75 1.17; Si -2.60 2.29 0.20"}, "highest_top": {"distance_from_the_lowest_site_Å": 6.2, "film's_bonds_changed_since_then": "none", "neighbours_Å": "Si 2.71, Si 2.76, Si 2.76, Si 2.79, Si 2.94, Si 3.11, Si 3.17, Si 3.17, Si 3.20", "cell's_moment_μB": 0, "film's_strain_energy_eV": 0.36, "atoms_within_3.6_Å_of_the_guest_xyz": "Si 2.37 -0.86 -0.99; Si 0.56 -0.73 2.61; Si -2.59 0.86 0.42; Si -0.93 1.16 2.37; Si 0.60 -2.54 -1.35; Si 2.03 1.37 -1.92; Si -1.92 1.67 -1.88; Si 0.15 2.81 -1.46; Si 2.62 -1.26 1.33; Si -0.96 -2.51 2.09; Si -2.95 -1.28 1.55"}, "hops": [{"top_eV": 2.36, "top_is": "the highest point of a pull or a band, as no saddle converged", "neighbours_at_the_top_Å": "Si 2.71, Si 2.76, Si 2.76, Si 2.79, Si 2.94, Si 3.11, Si 3.17, Si 3.17, Si 3.20", "next_site_eV": 1.69, "neighbours_there_Å": "Si 2.71, Si 2.74, Si 2.87, Si 2.95, Si 2.98, Si 3.10, Si 3.12, Si 3.16, Si 3.22, Si 3.24, Si 3.25", "guest_moves_Å": 9.2, "film's_largest_move_Å": 0.3, "lesser_sites_passed": 1}, {"top_eV": 1.95, "top_is": "the highest point of a pull or a band, as no saddle converged", "neighbours_at_the_top_Å": "Si 2.73, Si 2.77, Si 2.82, Si 2.83, Si 2.85, Si 2.87, Si 2.98, Si 3.08", "next_site_eV": 1.63, "neighbours_there_Å": "Si 2.70, Si 2.76, Si 2.82, Si 2.96, Si 2.97, Si 2.98, Si 3.02, Si 3.04, Si 3.08, Si 3.15, Si 3.29", "guest_moves_Å": 2.1, "film's_largest_move_Å": 0.4}], "film's_bonds_changed_at_the_end": "none", "lasting_change_in_the_film_eV": 0.0}}}, "doubts": ["Some of these results are doubtful; see the notes after them."], "notes_on_the_results": {"doubts": ["The highest top in cell 1 is the highest point of a pull or a band, as no saddle converged, so it's rough, and more often too high than too low.", "The highest top in cell 2 is the highest point of a pull or a band, as no saddle converged, so it's rough, and more often too high than too low.", "The highest top in cell 3 is the highest point of a pull or a band, as no saddle converged, so it's rough."]}, "run_times": ["further relaxations at one charge, in r²SCAN at the searches' cutoff, in our DFT code, 3 runs (121 atoms): 2,764 to 3,726 s each on 8 vCPUs (AMD EPYC 9755, Intel Xeon).", "a stretch of the search for hops, in r²SCAN at the searches' cutoff, in our DFT code, 9 runs (121 atoms): 725 to 9,134 s each on 16 vCPUs (AMD EPYC, AMD EPYC 9755, Intel Xeon, Intel Xeon 6975P-C).", "searches for saddles and their ends with a learned potential, and not DFT, 4 runs (121 atoms): 257 to 418 s each on one shared H100.", "saddles from proposed paths, in r²SCAN at the searches' cutoff, in our DFT code, 2 runs (121 atoms): 6,791 to 9,471 s each on 8 vCPUs (AMD EPYC).", "a stretch of the search for hops, in r²SCAN at the searches' cutoff, in our DFT code, 2 runs (121 atoms): 423 to 950 s each on one H100.", "single points in r²SCAN, with the search for lower states, in our DFT code, 10 runs (120 to 121 atoms): 118 to 658 s each on 8 vCPUs (AMD EPYC 9755, Intel Xeon, Intel Xeon 6975P-C).", "single points in r²SCAN, then r²SCAN+rVV10, then PBEsol, with the search for lower states, in our DFT code, 7 runs (121 atoms): 183 to 425 s each on 8 vCPUs (AMD EPYC 9755, Intel Xeon).", "single points in HSE06, then DD-PBE0, with the search for lower states, in our DFT code, 7 runs (121 atoms): 25 to 35 s each on one H100.", "relaxations of the film with the guest taken out, in r²SCAN at the searches' cutoff, in our DFT code, 3 runs (120 atoms): 1,382 to 4,258 s each on 4 vCPUs (AMD EPYC, AMD EPYC 9755, Intel Xeon).", "bands that could complete a lower chain, in r²SCAN at the searches' cutoff, in our DFT code, 2 runs (121 atoms): 18 to 37 s each on one H100."]}